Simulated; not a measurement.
{"formula": "CaAl2", "space_group": "P6_3/mmc", "property": "orbital make-up of the electronic states", "method": {"name": "r²SCAN, with Löwdin's projections of the states", "program": "our DFT code", "known_error": "In our tests on 61 crystals, our DFT code and VASP agreed within 0.05 eV on a centre and 1 point on a share nine times in ten, but another choice of orbitals often changes a share by 10 to 60% of itself, and typically moves a centre by 0.1 eV, or by 0.3 for an early metal's d and 0.7 for a metal's p."}, "notes": ["Our DFT code projects the states on free atoms' orbitals, made orthogonal by Löwdin's method, and our own script averages over energy, so counts and shares are approximate.", "A shell's centre is the mean energy of the middle 80% of its filled states, over all its element's atoms, and its marks are the means around their 10% and 90% points. Its count includes its share of the bonds, so a formally empty shell has one too.", "Energies are from the Fermi level, and states are counted down to −17 eV. A shell may have gaps between its marks, so its centre is a mean and needn't be a level. Weight in a distant band can pull a mark far out, and the centre too.", "Densities of states are of both spins, and are converged to about 5%, except beside narrow peaks and in dips. Those at the Fermi level are averaged over about 0.1 eV, so beside a steep edge they take in its tail.", "The rest of the states lies in shells that aren't named, such as most elements' outer s, or in no orbital, as between the atoms. Most metals' empty p shells aren't projected on, so their neighbours' counts and shares take in part of that weight.", "The empty d shell of Ca is projected on for the shares, and not for the counts.", "The d shell of Ca is wide enough to take in part of the neighbours' states, so its weight at the Fermi level can be too high."], "values": {"filled_shells": {"Al 3p": {"electrons_per_atom": 2.5, "centre_eV": -2.86, "lower_mark_eV": -6.7, "upper_mark_eV": -0.6}}, "states_at_the_fermi_level_per_eV_per_atom": 0.44, "mean_states_per_eV_per_atom_in_ranges_from_the_fermi_level": {"−1.5 to 0 eV": 0.44, "−0.3 to 0 eV": 0.44, "0 to 0.3 eV": 0.45, "0 to 1.5 eV": 0.39}, "shares_at_the_fermi_level_percent": {"Al 3p": 52, "Ca 3d": 31, "the rest": 17}, "states_at_the_fermi_level_per_eV_per_atom_of_its_element": {"Ca 3d": 0.41, "Al 3p": 0.34}}, "structure": {"cell": {"a": 5.635, "c": 9.281}, "sites": [["Ca", "4f", "1/3", "2/3", 0.067], ["Al", "2a", 0, 0, 0], ["Al", "6h", 0.8313, 0.6626, 0.25]], "relaxed_in": "r²SCAN", "starting_structure": "a calculated one from the Alexandria database"}, "ground_state": {"method": "r²SCAN", "program": "our DFT code", "energy_above_hull_meV_per_atom": 16, "magnetic_order": "none"}, "notes_on_the_results": {"notes": ["Within 1.5 eV of the Fermi level the density of states, per eV and atom and averaged over about 0.1 eV, is highest (0.56) at +0.55 eV. Within 1.5 eV of the Fermi level it is lowest (0.23) at +1.05 eV.", "The remaining notes are on the crystal's structure and ground state.", "The crystal lies 16 meV per atom above another structure of this formula, a measured one (COD 1010450) in space group Fd-3m."]}, "run_times": {"this_property": ["Our DFT code, r²SCAN single point with density of states, 2 runs (12 atoms, 196 k-points, 1,372-point k-mesh for the density of states): 9 to 12 s each on 16 vCPUs (AMD EPYC).", "Of these, the runs added for the analysis of the shells (methods run: r²SCAN) used 2.4 vCPU-minutes.", "Of these, the runs added for the analysis of the Fermi level (methods run: r²SCAN) used 3.2 vCPU-minutes.", "A calculation may also rest on runs that weren't added for it."]}}